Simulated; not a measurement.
{"guest": "S", "face": "TaSi₂(10-12)", "about": "S in place of Ta, from the face inwards. That bears on whether it gathers at the face of a growing film of TaSi2, or is buried in it. The face was cut from the crystal with a = 4.80, c = 6.59 Å, with Si outermost.", "method": "Plane-wave PAW DFT in VASP 6.6.1, with its usual datasets at 450 eV. rev-vdW-DF2 made the structures, from the proposals of the learned potential PET-MAD. RPBE, BEEF-vdW and r²SCAN+rVV10 are single points on those, with all lengths scaled to each one's own lattice. The face is an ideal one, in a small cell with no other defect, and energies are electronic unless they say otherwise. The slab is Ta24Si52, 10.2 Å thick with its lowest 24 atoms held, in a cell of 1.02 nm² by 23.9 Å. Its k-mesh is 2×2 shifted for structures and 4×3 shifted for energies, which are extrapolated from a Gaussian smearing of 0.2 eV, and have a dipole correction. The slab's runs have no spin, and each state was tested for a magnet from one start in rev-vdW-DF2. As the clean slab relaxed, an atom moved by 0.37 Å from the ideal cut. Against rev-vdW-DF2's, lengths are +0.6% in RPBE, +0.0% in BEEF-vdW, -0.5% in r²SCAN+rVV10. The guest is counted from H2S less H2, in the gas, and the atom that it replaces from solid Ta, which needn't be in equilibrium with this compound.", "search": "One Ta atom was replaced in each of 4 of its planes. At each site, PET-MAD relaxed 32 starts up to 1.5 Å off the site, and DFT the lowest one or two that stayed within 2.4 Å of it and left the other atoms on theirs. Any structure in which whole planes of the film had slid was set aside, even if lower, since these values are for the unfaulted film. The guest may be lower between the atoms, on top of the face, or where a neighbour has filled the site, none of which is sought here, and nor is any barrier.", "known_errors": ["Our check against measurements, mostly quoted ones, had only lone atoms in pure metals, with no halogen and only two on a lattice site. It added the interstitials' zero-point energies. For the deepest H's energy against the enthalpy of solution in the bulk, in 14 cases (H), rev-vdW-DF2 was off by a mean 0.11 eV (24% of their mean size), and by 21% in the changes between them, which met our mark. The first figure is 42% in RPBE, 52% in BEEF-vdW and 23% in r²SCAN+rVV10. For the face's state against the deepest, beside the enthalpy of segregation, in 15 cases (C, S, Si and H), rev-vdW-DF2 was off by a mean 0.29 eV (23% of their mean size), and by 56% in the changes between them, which missed our mark. The first figure is 25% in RPBE, 25% in BEEF-vdW and 30% in r²SCAN+rVV10. Those on a lattice site were off by 0.70 eV (50%) and 0.75 eV (79%), against measurements that we had marked beforehand as weak.", "In random samples, the differences between a case's states and tops moved by a mean 0.01 eV (1% of their mean size) and at most 0.10 eV, in 174 cases, with two more k-points each way in rev-vdW-DF2. Lone atoms' formation energies then moved by a mean 0.01 eV (1% of their mean size) and at most 0.14 eV, in 171 cases. The Bader charges' grid wasn't tested.", "Our DFT code, a second code with its own datasets, differed on the energies between states and tops by a mean 0.02 eV (1% of their mean size) and at most 0.14 eV, in 122 cases, and in r²SCAN+rVV10 by a mean 0.02 eV (1% of their mean size) and at most 0.15 eV, in 122 cases. It didn't repeat the formation energies.", "On lattice sites, a larger slab moved those differences in rev-vdW-DF2 by a mean 0.11 eV (13% of their mean size) and at most 0.53 eV, in 18 cases, and the formation energies by a mean 0.09 eV (5% of their mean size) and at most 0.59 eV, in 20 cases.", "Between the atoms, a larger slab moved those differences in rev-vdW-DF2 by a mean 0.08 eV (4% of their mean size) and at most 0.37 eV, in 9 cases, and the formation energies by a mean 0.05 eV (4% of their mean size) and at most 0.20 eV, in 9 cases.", "With three times the starts, on the same potential, 1 of 119 states and 1 of 15 tops were new or over 0.05 eV lower."], "sites": [{"site_under_the_outermost_atoms_Å": 0.8, "the_guest_lies": "beside or over the vacancy, rather than in it", "formation_energy_eV": {"rev-vdW-DF2": 1.11, "RPBE": 1.52, "BEEF-vdW": 1.23, "r²SCAN+rVV10": 1.37, "range": "0.41 eV, 31% of their mean size", "signs": "agree"}, "energy_over_that_at_4.2_Å_eV": {"rev-vdW-DF2": -2.66, "RPBE": -2.92, "BEEF-vdW": -3.06, "r²SCAN+rVV10": -3.06, "range": "0.40 eV, 14% of their mean size", "signs": "agree"}, "in_rev-vdW-DF2": {"move_off_the_site_Å": 2.24, "height_over_the_clean_face's_outermost_atoms_Å": 1.21, "nearest_neighbours_Å": {"Si": [2.19, 2.27]}, "bader_charge_e": -1.08, "largest_move_of_a_film_atom_Å": 0.85, "it_and_its_neighbours_Å": "S 0.00 0.00 1.21; Si 1.52 -1.01 -0.01; Si 0.07 1.84 -0.12"}}, {"site_under_the_outermost_atoms_Å": 1.2, "the_guest_lies": "beside or over the vacancy, rather than in it", "formation_energy_eV": {"rev-vdW-DF2": 1.24, "RPBE": 1.81, "BEEF-vdW": 1.49, "r²SCAN+rVV10": 1.67, "range": "0.57 eV, 37% of their mean size", "signs": "agree"}, "energy_over_that_at_4.2_Å_eV": {"rev-vdW-DF2": -2.53, "RPBE": -2.63, "BEEF-vdW": -2.8, "r²SCAN+rVV10": -2.76, "range": "0.27 eV, 10% of their mean size", "signs": "agree"}, "in_rev-vdW-DF2": {"move_off_the_site_Å": 1.95, "height_over_the_clean_face's_outermost_atoms_Å": 0.17, "nearest_neighbours_Å": {"Si": [2.25], "Ta": [2.58]}, "bader_charge_e": -0.92, "largest_move_of_a_film_atom_Å": 1.14, "it_and_its_neighbours_Å": "S 0.00 0.00 0.17; Si -2.15 0.21 -0.46; Ta 1.22 -1.59 -1.46"}}, {"site_under_the_outermost_atoms_Å": 3.3, "the_guest_lies": "beside or over the vacancy, rather than in it", "formation_energy_eV": {"rev-vdW-DF2": 3.32, "RPBE": 3.96, "BEEF-vdW": 3.74, "r²SCAN+rVV10": 3.92, "range": "0.64 eV, 17% of their mean size", "signs": "agree"}, "energy_over_that_at_4.2_Å_eV": {"rev-vdW-DF2": -0.45, "RPBE": -0.49, "BEEF-vdW": -0.55, "r²SCAN+rVV10": -0.51, "range": "0.10 eV, 20% of their mean size", "signs": "agree"}, "in_rev-vdW-DF2": {"move_off_the_site_Å": 1.17, "height_over_the_clean_face's_outermost_atoms_Å": -2.26, "nearest_neighbours_Å": {"Si": [2.24, 2.26], "Ta": [2.59]}, "bader_charge_e": -1.15, "largest_move_of_a_film_atom_Å": 1.46, "it_and_its_neighbours_Å": "S 0.00 0.00 -2.26; Si 2.06 -0.90 -2.31; Si -0.43 -2.04 -1.39; Ta 1.88 1.63 -1.55"}}, {"site_under_the_outermost_atoms_Å": 4.2, "the_guest_lies": "beside or over the vacancy, rather than in it", "formation_energy_eV": {"rev-vdW-DF2": 3.77, "RPBE": 4.44, "BEEF-vdW": 4.29, "r²SCAN+rVV10": 4.43, "range": "0.67 eV, 16% of their mean size", "signs": "agree"}, "in_rev-vdW-DF2": {"move_off_the_site_Å": 1.05, "height_over_the_clean_face's_outermost_atoms_Å": -3.25, "nearest_neighbours_Å": {"Si": [2.22, 2.26], "Ta": [2.62]}, "bader_charge_e": -1.19, "largest_move_of_a_film_atom_Å": 0.61, "it_and_its_neighbours_Å": "S 0.00 0.00 -3.25; Si -1.05 0.20 -1.30; Si 1.47 1.68 -2.90; Ta 1.40 -0.73 -1.16"}}], "doubts": ["Some of these results are doubtful; see the notes after them."], "notes_on_the_results": {"doubts": ["The state at 0.8 Å isn't the lowest that was found. A structure with the guest over 2.4 Å from the site lies 0.33 eV lower, in rev-vdW-DF2 on the structures' mesh, and such structures weren't sought for themselves.", "The state at 1.2 Å isn't the lowest that was found. A structure with the guest over 2.4 Å from the site lies 0.29 eV lower, in rev-vdW-DF2 on the structures' mesh, and such structures weren't sought for themselves.", "The state at 3.3 Å has one of the film's atoms 1.5 Å off its site, so its energy includes that rearrangement.", "The state at 3.3 Å isn't the lowest that was found. A structure with one of the film's atoms moved by over 1.5 Å lies 0.76 eV lower, in rev-vdW-DF2 on the structures' mesh, and such structures weren't sought for themselves."]}, "run_times": ["rev-vdW-DF2 single points on a crystal at several volumes in VASP, 2 runs (1 to 9 atoms): 398 to 716 s each on 16 vCPUs (AMD EPYC).", "RPBE single points on a crystal at several volumes in VASP, 2 runs (1 to 9 atoms): 25 to 119 s each on 16 vCPUs (AMD EPYC).", "BEEF-vdW single points on a crystal at several volumes in VASP, 2 runs (1 to 9 atoms): 386 to 758 s each on 16 vCPUs (AMD EPYC).", "r²SCAN+rVV10 single points on a crystal at several volumes in VASP, 2 runs (1 to 9 atoms): 97 to 454 s each on 16 vCPUs (AMD EPYC).", "a search with the learned potential PET-MAD, 5 runs (76 atoms): 63 to 153 s each on 16 vCPUs (AMD EPYC, Intel Xeon).", "rev-vdW-DF2 relaxation of a slab in VASP, with the learned potential PET-MAD choosing the steps, 13 runs (76 atoms): 399 to 1,073 s each on 16 vCPUs (AMD EPYC, Intel Xeon).", "rev-vdW-DF2 single point on a slab in VASP, with Bader's charges by critic2, 6 runs (76 atoms): 350 to 686 s each on 16 vCPUs (AMD EPYC, Intel Xeon).", "RPBE, BEEF-vdW and r²SCAN+rVV10 single points on a slab in VASP, 5 runs (76 atoms): 2,100 to 3,324 s each on 16 vCPUs (AMD EPYC, Intel Xeon).", "rev-vdW-DF2 test for spin in VASP, 5 runs (76 atoms): 629 to 832 s each on 16 vCPUs (AMD EPYC, Intel Xeon).", "rev-vdW-DF2 relaxation of a molecule, and its single points in four functionals, in VASP, 2 runs (2 to 3 atoms): 132 to 206 s each on 16 vCPUs (AMD EPYC)."]}